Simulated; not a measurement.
{"formula": "Na3Ce2CdS6", "space_group": "C2/m", "property": "band gap", "method": {"name": "HSE06, without phonons or spin–orbit coupling", "program": "dft", "known_error": "We have no test on such magnets, and in our tests on 44 magnetic insulators of 3d metals HSE06 missed the measured gap by 0.7 eV on average."}, "notes": ["Whether the gap is direct is judged in the zone of the magnetic cell, which is twice as large as the crystal's primitive cell and folds its bands.", "The remaining notes are on the crystal's structure and ground state.", "r²SCAN leaves the 4f electron of trivalent Ce at the Fermi level, which can make an insulator a metal. A partly filled 4f shell has several states in r²SCAN, and a calculation can end in one that is up to 0.1 eV per atom above the lowest.", "r²SCAN can give a metal moments that are too large, or that the real one lacks, and can choose the wrong order."], "caution": "Some of these results are doubtful; see the notes after them.", "values": {"band_gap_eV": 0.33, "gap_type": "direct", "least_direct_gap_eV": 0.33, "sizes_of_the_largest_moments_within_atomic_spheres_μB": {"Ce": 0.62}}, "structure": {"cell": {"a": 6.978, "b": 12.056, "c": 7.03, "beta": 109.27}, "sites": [["Na", "2a", 0, 0, 0], ["Na", "4g", 0, 0.3367, 0], ["Ce", "4h", 0, 0.1672, 0.5], ["Cd", "2d", 0, 0.5, 0.5], ["S", "4i", 0.2431, 0, 0.7316], ["S", "8j", 0.2441, 0.3329, 0.7316]], "relaxed_in": "r²SCAN", "starting_structure": "a calculated one from the Alexandria database"}, "ground_state": {"method": "r²SCAN", "program": "dft", "energy_above_hull_meV_per_atom": 12, "band_gap_eV": 0.0, "magnetic_order": "antiferromagnetic", "kind_of_order_is_decided_in_this_method": false}, "notes_on_the_results": {"notes": ["HSE06's state is the lower of two that were found with the d or f orbitals filled differently, by 11 meV per atom.", "The remaining notes are on the crystal's structure and ground state.", "The magnetic order is undecided, since the states that were compared may fill their orbitals differently.", "The ground state's Fermi level lies less than 0.1 eV above a gap of about 1.2 eV, with 2 electrons between them for every 24 atoms, and less than 0.1 eV below a gap of about 0.6 eV, with 2 holes between them for every 24 atoms."]}, "run_times": {"this_property": ["HSE06 single point with band energies, 3 runs (24 atoms, 24 k-points, spin-polarised): from 64 min to 98 min (both of those: bands at 4 k-points) on 32 vCPUs, summing to 4.3 h.", "PBEsol+U single point, 2 runs (24 atoms, 6 k-points, spin-polarised): 32 to 82 s each on 4 vCPUs (Intel Xeon).", "PBEsol+U search for the lowest filling of the orbitals (24 atoms, 6 k-points, spin-polarised, light settings): 7.9 min on 4 vCPUs (Intel Xeon).", "Together these used 137 vCPU-hours."]}}